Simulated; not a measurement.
{"formula": "Au2In", "space_group": "Cmc2_1", "property": "optical response and colour of a metal", "method": {"name": "r²SCAN", "program": "dft", "known_error": "In our tests on 21 metals, its reflectance near 633 nm missed the measured one by 4 percentage points in the median, but by 19 to 28 in copper, TiN and AuAl₂, and in an earlier test by 38 in VN."}, "notes": ["The spectrum is that of independent particles, without local fields or spin–orbit coupling. The free electrons' damping isn't calculated, but taken as 0.1 eV. The transitions between bands are smeared by 0.1 eV, and their lifetimes, which would smooth peaks and dips, are left out.", "A reflectance is a flat surface's at normal incidence, and the colour is that of its mirror reflection in daylight. They and ε are means over polarisations. The film is free-standing and has that mean ε, and the sunlight is AM1.5G. The sphere is far smaller than the wavelength, and a value for a range is a mean over photon energy.", "r²SCAN puts the filled d bands of Au too high, so any transitions from them begin too low, in a true metal by some tenths of an eV.", "The lowest plasmon is taken as the first energy at which ε₁ rises through zero with an ε₂ under 2, or under 5 if that zero is sharp. The strongest peak of energy loss can lie far higher. Over 8 eV ε₁ often grazes zero, so the plasmon can be many eV wide, and another zero could have counted. Its energy hasn't been tested against measurement."], "structure": {"cell": {"a": 3.767, "b": 9.458, "c": 6.77}, "sites": [["Au", "4a", 0, 0.0693, 0], ["Au", "4a", 0, 0.3835, 0.1846], ["In", "4a", 0, 0.3274, 0.782]], "relaxed_in": "r²SCAN", "starting_structure": "a calculated one from the Alexandria database"}, "values": {"unscreened_plasma_energy_of_free_electrons_eV": 6.72, "least_unscreened_plasma_energy_over_polarisations_eV": 5.88, "polarisation_of_plasmon_and_onset": "along b", "lowest_plasmon_eV": 9.68, "interband_onset_eV": null, "reflectance_percent": {"450 nm": 76, "550 nm": 79, "633 nm": 79, "650 nm": 78}, "permittivity_at_633_nm": {"ε1": -25, "ε2": 23}, "interband_ε2": {"0.5 eV": 38, "0.75 eV": 52, "1 eV": 64, "1.25 eV": 48, "1.5 eV": 39, "2 eV": 21, "3 eV": 6.3, "5 eV": 4.0}, "plasmonic_quality_−ε1/ε2_at_633_nm": 1.1, "colour_CIELAB": {"L*": 91, "a*": 0, "b*": 2, "C*": 2}, "sunlight_absorbed_by_an_opaque_piece_percent": 23, "daylight_through_a_10_nm_film_percent": 20, "width_of_hyperbolic_range_eV": 0.0, "absorption_of_a_small_sphere_in_water_um2_per_um3": {"400 to 700 nm": 12, "700 to 1350 nm": 2.5}, "mean_interband_ε2_from_800_to_2500_nm": 51}, "ground_state": {"method": "r²SCAN", "program": "dft", "energy_above_hull_meV_per_atom": 3, "magnetic_order": "none"}, "notes_on_the_results": {"notes": ["The free electrons' plasma energy is 6.72 eV (5.9 along a, 7.2 along b and 7.0 along c). The plasmon is given for light polarised along b, where the crystal conducts best. With the transitions between bands, the lowest plasmon lies at 9.68 eV, where that polarisation's ε₁ rises through zero and ε₂, with the free electrons' part, is 1.9.", "Up to 8 eV, the mean ε₂ of the transitions between bands has a local peak of 64 at 1.0 eV. For light polarised along b, the ε₂ of the transitions between bands is already over 1 at 0.3 eV, the lowest energy that is looked at, so no onset is given. A clear window, in which it stays under 1 just above the plasmon, is looked for only where the plasmon lies under 5 eV.", "At 633 nm, depending on the polarisation, it reflects 76% along a, 81% along b and 79% along c, a contrast of 4 points by the unrounded values.", "The absorption of a small sphere of it in water has no strong, clear peak between 0.5 and 5 eV, but rises to 106 μm² per μm³ by 5 eV. The sphere's plasmon needs ε₁ near −3.5 and a small ε₂.", "From 0.85 eV to 0.99 eV, ε₁ is negative for one polarisation and positive for another. But to count as hyperbolic it has to be larger in size than ε₂ in both, and no such range is 0.05 eV wide. Within that stretch it comes nearest at 0.92 eV, where ε is 3.5 + 63i along a, −42 + 81i along b and −24 + 61i along c."]}, "run_times": {"this_property": ["r²SCAN single point with independent-particle optics (6 atoms, 540 k-points, 270-point k-mesh for the optics, 89 bands, k·p interpolation between the k-points): 87 s on 4 vCPUs (AMD EPYC)."]}}